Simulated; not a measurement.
{"formula": "LaPtZn3", "space_group": "Cmcm", "property": "orbital make-up of the electronic states", "method": {"name": "r²SCAN, with Löwdin's projections of the states", "program": "our DFT code", "known_error": "In our tests on 61 crystals, our DFT code and VASP agreed within 0.05 eV on a centre and 1 point on a share nine times in ten, but another choice of orbitals often changes a share by 10 to 60% of itself, and typically moves a centre by 0.1 eV, or by 0.3 for an early metal's d and 0.7 for a metal's p."}, "notes": ["Our DFT code projects the states on free atoms' orbitals, made orthogonal by Löwdin's method, and our own script averages over energy, so counts and shares are approximate.", "A shell's centre is the mean energy of the middle 80% of its filled states, over all its element's atoms, and its marks are the means around their 10% and 90% points. Its count includes its share of the bonds, so a formally empty shell has one too.", "In our tests against measurement (in arXiv:1505.05245 and arXiv:2007.11150), r²SCAN put the d states of Zn and Cd 1.6 to 3.2 eV too high.", "Energies are from the Fermi level, and states are counted down to −12 eV, or −17 for La 5d and Zn 3d. A shell may have gaps between its marks, so its centre is a mean and needn't be a level. Weight in a distant band can pull a mark far out, and the centre too.", "Densities of states are of both spins, and are converged to about 5%, except beside narrow peaks and in dips. Those at the Fermi level are averaged over about 0.1 eV, so beside a steep edge they take in its tail.", "The d shell of La is wide enough to take in part of the neighbours' states, so its weight in the filled states and at the Fermi level can be too high.", "The f shell of La is empty in the free atom, so its count is mixed in from other states, and its weight in the filled states and at the Fermi level depends much on the projection.", "These states are calculated without spin–orbit coupling, which would split Pt 5d."], "caution": "Some of these results are doubtful; see the notes after them.", "values": {"filled_shells": {"La 5d": {"electrons_per_atom": 2.6, "centre_eV": -2.41, "lower_mark_eV": -6.2, "upper_mark_eV": -0.3}, "La 4f": {"electrons_per_atom": 0.2, "centre_eV": -1.81, "lower_mark_eV": -4.6, "upper_mark_eV": -0.2}, "Pt 5d": {"electrons_per_atom": 9.2, "centre_eV": -3.37, "lower_mark_eV": -5.0, "upper_mark_eV": -2.2}, "Zn 3d": {"electrons_per_atom": 10.0, "centre_eV": -7.42, "lower_mark_eV": -7.8, "upper_mark_eV": -6.9}}, "states_at_the_fermi_level_per_eV_per_atom": 0.33, "mean_states_per_eV_per_atom_in_ranges_from_the_fermi_level": {"−1.5 to 0 eV": 0.44, "−0.3 to 0 eV": 0.43, "0 to 0.3 eV": 0.32, "0 to 1.5 eV": 0.47}, "shares_at_the_fermi_level_percent": {"La 5d": 36, "Pt 5d": 7, "La 4f": 5, "Zn 3d": 1, "the rest": 50}, "states_at_the_fermi_level_per_eV_per_atom_of_its_element": {"La 5d": 0.59, "La 4f": 0.084, "Pt 5d": 0.12, "Zn 3d": 0.006}}, "structure": {"cell": {"a": 5.74, "b": 10.282, "c": 6.584}, "sites": [["La", "4c", 0, 0.2361, 0.25], ["Pt", "4c", 0, 0.6446, 0.25], ["Zn", "4c", 0, 0.8881, 0.25], ["Zn", "8e", 0.2736, 0, 0]], "relaxed_in": "r²SCAN", "starting_structure": "a calculated one from the Alexandria database"}, "ground_state": {"method": "r²SCAN", "program": "our DFT code", "energy_above_hull_meV_per_atom": 24, "magnetic_order": "none"}, "notes_on_the_results": {"notes": ["Within 1.5 eV of the Fermi level the density of states, per eV and atom and averaged over about 0.1 eV, is highest (0.65) at −0.40 eV. It stays above half of that from −1.18 to −0.03 eV. Within 1.5 eV of the Fermi level it is lowest (0.29) at −1.25 eV.", "The rest of the states lies in shells that aren't named, such as most elements' outer s, or in no orbital, as between the atoms. At the Fermi level it is so large that the named shells are a poor description. Most metals' empty p shells aren't projected on, so their neighbours' counts and shares take in part of that weight."]}, "run_times": {"this_property": ["Our DFT code, r²SCAN single point with density of states (10 atoms, 294 k-points, 1,690-point k-mesh for the density of states): 31 s on 16 vCPUs (AMD EPYC)."]}}